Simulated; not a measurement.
{"series": "A molecule breaks one of a surface atom's bonds (the etchant: FNO; the proton's relay: none; the surface: β-Si₃N₄(0001) with 6.0 F and 6.0 NH per nm²; the site: 1; the atom's end groups at first: F; the kind of bond: one to the solid; the earlier steps' gas: HF)", "what_changes": "the number of earlier steps on that atom", "about": "These values are gathered from the members' own records, and the series may have further members that aren't given here. A pair of members is compared in the methods that have both. The methods disagree on it if two put it in opposite orders, each by more than any stated margin, and it's otherwise too close to tell if one is within that margin. Signs are counted likewise. A percentage is null where the mean size is within the margin. Agreement between methods doesn't show that they're right.", "quantities": [{"quantity": "the barrier from the lowest earlier minimum on the surface to the saddle, in eV", "methods_and_checks": [{"for": ["0, (*N)₂(*NH)SiF, bond to *NH (a back bond)"], "about": "Plane-wave PAW DFT on slabs in VASP 6.6.1, with no zero-point terms. A learned potential proposed the structures, r²SCAN+rVV10 converged them, and any other method is a single point on those. Where 17 saddles from the same search were set against experiments, mostly for small molecules on silicon and metals, r²SCAN+rVV10's energy from the gas was off by 0.38 eV on average (70% of their mean size), and too low in 16. Against seven measured activation energies of eliminations from silanes, halodisilanes and germanes in the gas, r²SCAN+rVV10 with zero-point terms was off by 0.18 eV on average (8%), and missed our mark on the changes between like reactions (0.28 eV off, or about 100% of their mean size). On those molecules ωB97M-V (7%) and CCSD(T) (5%) met our marks. The highest step of one atom's removal didn't predict the measured activation energies of eight whole etches of Si and SiO₂, and missed our mark. Three of those, all by halogens or their atoms, had a stage for which no path to a stable product was found, and the other five were off by 0.8 eV on average (about 80%). These checks, and any counts of repeated searches, are from calculations in our DFT code, another code. The quickest 26 of 28 steps that were searched afresh in both codes had the same sort of outcome, though in one a search found only a part of the path. Their r²SCAN+rVV10 barriers and other energies differed by a mean 0.018 eV (under 2%), and by at most 0.05 eV but for two reaction energies (0.13 and 0.28 eV), whose searches probably found different products. The other 2 weren't compared. RPBE has no dispersion term, so can put a state that dispersion binds, as it does a large adsorbed molecule, far too high. The methods' agreement is therefore also counted without it. A value “on a cluster” is a hybrid's on the slab, corrected to the named method on a cluster that is cut from it, and so isn't independent of that hybrid's."}, {"for": ["1, (*N)₂SiF₂, bond to *N (a back bond)"], "about": "Plane-wave PAW DFT on slabs in VASP 6.6.1, with no zero-point terms. A learned potential proposed the structures, r²SCAN+rVV10 converged them, and any other method is a single point on those. Where 17 saddles from the same search were set against experiments, mostly for small molecules on silicon and metals, r²SCAN+rVV10's energy from the gas was off by 0.38 eV on average (70% of their mean size), and too low in 16. Against seven measured activation energies of eliminations from silanes, halodisilanes and germanes in the gas, r²SCAN+rVV10 with zero-point terms was off by 0.18 eV on average (8%), and missed our mark on the changes between like reactions (0.28 eV off, or about 100% of their mean size). On those molecules ωB97M-V (7%) and CCSD(T) (5%) met our marks. The highest step of one atom's removal didn't predict the measured activation energies of eight whole etches of Si and SiO₂, and missed our mark. Three of those, all by halogens or their atoms, had a stage for which no path to a stable product was found, and the other five were off by 0.8 eV on average (about 80%). These checks, and any counts of repeated searches, are from calculations in our DFT code, another code. The quickest 26 of 28 steps that were searched afresh in both codes had the same sort of outcome, though in one a search found only a part of the path. Their r²SCAN+rVV10 barriers and other energies differed by a mean 0.018 eV (under 2%), and by at most 0.05 eV but for two reaction energies (0.13 and 0.28 eV), whose searches probably found different products. The other 2 weren't compared. RPBE has no dispersion term, so can put a state that dispersion binds, as it does a large adsorbed molecule, far too high. The methods' agreement is therefore also counted without it."}], "members": [{"member": "0, (*N)₂(*NH)SiF, bond to *NH (a back bond)", "note": "Its own record lists a doubt.", "r²SCAN+rVV10": 1.2, "CCSD(T) on a cluster": 1.47, "HSE06-D3(BJ)": 1.39, "rev-vdW-DF2": 1.26, "RPBE": 1.86, "ωB97M-V on a cluster": 1.58}, {"member": "1, (*N)₂SiF₂, bond to *N (a back bond)", "note": "Its own record lists a doubt.", "r²SCAN+rVV10": 0.45, "HSE06-D3(BJ)": 0.63, "rev-vdW-DF2": 0.64, "RPBE": 1.21}], "agreement": {"margin": 0.03, "all methods but CCSD(T) on a cluster and RPBE and ωB97M-V on a cluster": {"on_each_member's_sign": {"agree": 2, "disagree": 0}, "on_each_pair's_order": {"agree": 1, "disagree": 0}}, "all methods": {"on_each_member's_sign": {"agree": 2, "disagree": 0}, "on_each_pair's_order": {"agree": 1, "disagree": 0}}, "HSE06-D3(BJ) against r²SCAN+rVV10": {"on_each_member's_sign": {"agree": 2, "disagree": 0}, "on_each_pair's_order": {"agree": 1, "disagree": 0}, "mean_difference": 0.185, "mean_absolute_difference_as_percent_of_the_mean_size": 22.4, "mean_absolute_difference_in_changes_between_members_as_percent_of_their_mean_size": 1.3}, "rev-vdW-DF2 against r²SCAN+rVV10": {"on_each_member's_sign": {"agree": 2, "disagree": 0}, "on_each_pair's_order": {"agree": 1, "disagree": 0}, "mean_difference": 0.125, "mean_absolute_difference_as_percent_of_the_mean_size": 15.2, "mean_absolute_difference_in_changes_between_members_as_percent_of_their_mean_size": 17.3}, "RPBE against r²SCAN+rVV10": {"on_each_member's_sign": {"agree": 2, "disagree": 0}, "on_each_pair's_order": {"agree": 1, "disagree": 0}, "mean_difference": 0.71, "mean_absolute_difference_as_percent_of_the_mean_size": 86.1, "mean_absolute_difference_in_changes_between_members_as_percent_of_their_mean_size": 13.3}}}, {"quantity": "the largest rise on the whole way from the reactants to the products, any desorption included, in eV", "methods_and_checks": [{"for": ["0, (*N)₂(*NH)SiF, bond to *NH (a back bond)"], "about": "Plane-wave PAW DFT on slabs in VASP 6.6.1, with no zero-point terms. A learned potential proposed the structures, r²SCAN+rVV10 converged them, and any other method is a single point on those. Where 17 saddles from the same search were set against experiments, mostly for small molecules on silicon and metals, r²SCAN+rVV10's energy from the gas was off by 0.38 eV on average (70% of their mean size), and too low in 16. Against seven measured activation energies of eliminations from silanes, halodisilanes and germanes in the gas, r²SCAN+rVV10 with zero-point terms was off by 0.18 eV on average (8%), and missed our mark on the changes between like reactions (0.28 eV off, or about 100% of their mean size). On those molecules ωB97M-V (7%) and CCSD(T) (5%) met our marks. The highest step of one atom's removal didn't predict the measured activation energies of eight whole etches of Si and SiO₂, and missed our mark. Three of those, all by halogens or their atoms, had a stage for which no path to a stable product was found, and the other five were off by 0.8 eV on average (about 80%). These checks, and any counts of repeated searches, are from calculations in our DFT code, another code. The quickest 26 of 28 steps that were searched afresh in both codes had the same sort of outcome, though in one a search found only a part of the path. Their r²SCAN+rVV10 barriers and other energies differed by a mean 0.018 eV (under 2%), and by at most 0.05 eV but for two reaction energies (0.13 and 0.28 eV), whose searches probably found different products. The other 2 weren't compared. RPBE has no dispersion term, so can put a state that dispersion binds, as it does a large adsorbed molecule, far too high. The methods' agreement is therefore also counted without it. A value “on a cluster” is a hybrid's on the slab, corrected to the named method on a cluster that is cut from it, and so isn't independent of that hybrid's."}, {"for": ["1, (*N)₂SiF₂, bond to *N (a back bond)"], "about": "Plane-wave PAW DFT on slabs in VASP 6.6.1, with no zero-point terms. A learned potential proposed the structures, r²SCAN+rVV10 converged them, and any other method is a single point on those. Where 17 saddles from the same search were set against experiments, mostly for small molecules on silicon and metals, r²SCAN+rVV10's energy from the gas was off by 0.38 eV on average (70% of their mean size), and too low in 16. Against seven measured activation energies of eliminations from silanes, halodisilanes and germanes in the gas, r²SCAN+rVV10 with zero-point terms was off by 0.18 eV on average (8%), and missed our mark on the changes between like reactions (0.28 eV off, or about 100% of their mean size). On those molecules ωB97M-V (7%) and CCSD(T) (5%) met our marks. The highest step of one atom's removal didn't predict the measured activation energies of eight whole etches of Si and SiO₂, and missed our mark. Three of those, all by halogens or their atoms, had a stage for which no path to a stable product was found, and the other five were off by 0.8 eV on average (about 80%). These checks, and any counts of repeated searches, are from calculations in our DFT code, another code. The quickest 26 of 28 steps that were searched afresh in both codes had the same sort of outcome, though in one a search found only a part of the path. Their r²SCAN+rVV10 barriers and other energies differed by a mean 0.018 eV (under 2%), and by at most 0.05 eV but for two reaction energies (0.13 and 0.28 eV), whose searches probably found different products. The other 2 weren't compared. RPBE has no dispersion term, so can put a state that dispersion binds, as it does a large adsorbed molecule, far too high. The methods' agreement is therefore also counted without it."}], "members": [{"member": "0, (*N)₂(*NH)SiF, bond to *NH (a back bond)", "note": "Its own record lists a doubt.", "r²SCAN+rVV10": 1.2, "CCSD(T) on a cluster": 1.47, "HSE06-D3(BJ)": 1.39, "rev-vdW-DF2": 1.26, "RPBE": 1.94, "ωB97M-V on a cluster": 1.58}, {"member": "1, (*N)₂SiF₂, bond to *N (a back bond)", "note": "Its own record lists a doubt.", "r²SCAN+rVV10": 0.45, "HSE06-D3(BJ)": 0.63, "rev-vdW-DF2": 0.65, "RPBE": 1.3}], "agreement": {"margin": 0.03, "all methods but CCSD(T) on a cluster and RPBE and ωB97M-V on a cluster": {"on_each_member's_sign": {"agree": 2, "disagree": 0}, "on_each_pair's_order": {"agree": 1, "disagree": 0}}, "all methods": {"on_each_member's_sign": {"agree": 2, "disagree": 0}, "on_each_pair's_order": {"agree": 1, "disagree": 0}}, "HSE06-D3(BJ) against r²SCAN+rVV10": {"on_each_member's_sign": {"agree": 2, "disagree": 0}, "on_each_pair's_order": {"agree": 1, "disagree": 0}, "mean_difference": 0.185, "mean_absolute_difference_as_percent_of_the_mean_size": 22.4, "mean_absolute_difference_in_changes_between_members_as_percent_of_their_mean_size": 1.3}, "rev-vdW-DF2 against r²SCAN+rVV10": {"on_each_member's_sign": {"agree": 2, "disagree": 0}, "on_each_pair's_order": {"agree": 1, "disagree": 0}, "mean_difference": 0.13, "mean_absolute_difference_as_percent_of_the_mean_size": 15.8, "mean_absolute_difference_in_changes_between_members_as_percent_of_their_mean_size": 18.7}, "RPBE against r²SCAN+rVV10": {"on_each_member's_sign": {"agree": 2, "disagree": 0}, "on_each_pair's_order": {"agree": 1, "disagree": 0}, "mean_difference": 0.795, "mean_absolute_difference_as_percent_of_the_mean_size": 96.4, "mean_absolute_difference_in_changes_between_members_as_percent_of_their_mean_size": 14.7}}}, {"quantity": "the saddle's energy from the gas, in eV", "methods_and_checks": [{"for": ["0, (*N)₂(*NH)SiF, bond to *NH (a back bond)"], "about": "Plane-wave PAW DFT on slabs in VASP 6.6.1, with no zero-point terms. A learned potential proposed the structures, r²SCAN+rVV10 converged them, and any other method is a single point on those. Where 17 saddles from the same search were set against experiments, mostly for small molecules on silicon and metals, r²SCAN+rVV10's energy from the gas was off by 0.38 eV on average (70% of their mean size), and too low in 16. Against seven measured activation energies of eliminations from silanes, halodisilanes and germanes in the gas, r²SCAN+rVV10 with zero-point terms was off by 0.18 eV on average (8%), and missed our mark on the changes between like reactions (0.28 eV off, or about 100% of their mean size). On those molecules ωB97M-V (7%) and CCSD(T) (5%) met our marks. The highest step of one atom's removal didn't predict the measured activation energies of eight whole etches of Si and SiO₂, and missed our mark. Three of those, all by halogens or their atoms, had a stage for which no path to a stable product was found, and the other five were off by 0.8 eV on average (about 80%). These checks, and any counts of repeated searches, are from calculations in our DFT code, another code. The quickest 26 of 28 steps that were searched afresh in both codes had the same sort of outcome, though in one a search found only a part of the path. Their r²SCAN+rVV10 barriers and other energies differed by a mean 0.018 eV (under 2%), and by at most 0.05 eV but for two reaction energies (0.13 and 0.28 eV), whose searches probably found different products. The other 2 weren't compared. RPBE has no dispersion term, so can put a state that dispersion binds, as it does a large adsorbed molecule, far too high. The methods' agreement is therefore also counted without it. A value “on a cluster” is a hybrid's on the slab, corrected to the named method on a cluster that is cut from it, and so isn't independent of that hybrid's."}, {"for": ["1, (*N)₂SiF₂, bond to *N (a back bond)"], "about": "Plane-wave PAW DFT on slabs in VASP 6.6.1, with no zero-point terms. A learned potential proposed the structures, r²SCAN+rVV10 converged them, and any other method is a single point on those. Where 17 saddles from the same search were set against experiments, mostly for small molecules on silicon and metals, r²SCAN+rVV10's energy from the gas was off by 0.38 eV on average (70% of their mean size), and too low in 16. Against seven measured activation energies of eliminations from silanes, halodisilanes and germanes in the gas, r²SCAN+rVV10 with zero-point terms was off by 0.18 eV on average (8%), and missed our mark on the changes between like reactions (0.28 eV off, or about 100% of their mean size). On those molecules ωB97M-V (7%) and CCSD(T) (5%) met our marks. The highest step of one atom's removal didn't predict the measured activation energies of eight whole etches of Si and SiO₂, and missed our mark. Three of those, all by halogens or their atoms, had a stage for which no path to a stable product was found, and the other five were off by 0.8 eV on average (about 80%). These checks, and any counts of repeated searches, are from calculations in our DFT code, another code. The quickest 26 of 28 steps that were searched afresh in both codes had the same sort of outcome, though in one a search found only a part of the path. Their r²SCAN+rVV10 barriers and other energies differed by a mean 0.018 eV (under 2%), and by at most 0.05 eV but for two reaction energies (0.13 and 0.28 eV), whose searches probably found different products. The other 2 weren't compared. RPBE has no dispersion term, so can put a state that dispersion binds, as it does a large adsorbed molecule, far too high. The methods' agreement is therefore also counted without it."}], "members": [{"member": "0, (*N)₂(*NH)SiF, bond to *NH (a back bond)", "note": "Its own record lists a doubt.", "r²SCAN+rVV10": 0.8, "CCSD(T) on a cluster": 1.2, "HSE06-D3(BJ)": 1.13, "rev-vdW-DF2": 0.96, "RPBE": 1.94, "ωB97M-V on a cluster": 1.32}, {"member": "1, (*N)₂SiF₂, bond to *N (a back bond)", "note": "Its own record lists a doubt.", "r²SCAN+rVV10": 0.1, "HSE06-D3(BJ)": 0.39, "rev-vdW-DF2": 0.36, "RPBE": 1.23}], "agreement": {"margin": 0.03, "all methods but CCSD(T) on a cluster and RPBE and ωB97M-V on a cluster": {"on_each_member's_sign": {"agree": 2, "disagree": 0}, "on_each_pair's_order": {"agree": 1, "disagree": 0}}, "all methods": {"on_each_member's_sign": {"agree": 2, "disagree": 0}, "on_each_pair's_order": {"agree": 1, "disagree": 0}}, "HSE06-D3(BJ) against r²SCAN+rVV10": {"on_each_member's_sign": {"agree": 2, "disagree": 0}, "on_each_pair's_order": {"agree": 1, "disagree": 0}, "mean_difference": 0.31, "mean_absolute_difference_as_percent_of_the_mean_size": 68.9, "mean_absolute_difference_in_changes_between_members_as_percent_of_their_mean_size": 5.7}, "rev-vdW-DF2 against r²SCAN+rVV10": {"on_each_member's_sign": {"agree": 2, "disagree": 0}, "on_each_pair's_order": {"agree": 1, "disagree": 0}, "mean_difference": 0.21, "mean_absolute_difference_as_percent_of_the_mean_size": 46.7, "mean_absolute_difference_in_changes_between_members_as_percent_of_their_mean_size": 14.3}, "RPBE against r²SCAN+rVV10": {"on_each_member's_sign": {"agree": 2, "disagree": 0}, "on_each_pair's_order": {"agree": 1, "disagree": 0}, "mean_difference": 1.13, "mean_absolute_difference_as_percent_of_the_mean_size": 252.2, "mean_absolute_difference_in_changes_between_members_as_percent_of_their_mean_size": 1.4}}}, {"quantity": "the adsorption energy, in eV", "methods_and_checks": [{"for": ["0, (*N)₂(*NH)SiF, bond to *NH (a back bond)"], "about": "Plane-wave PAW DFT on slabs in VASP 6.6.1, with no zero-point terms. A learned potential proposed the structures, r²SCAN+rVV10 converged them, and any other method is a single point on those. Where 17 saddles from the same search were set against experiments, mostly for small molecules on silicon and metals, r²SCAN+rVV10's energy from the gas was off by 0.38 eV on average (70% of their mean size), and too low in 16. Against seven measured activation energies of eliminations from silanes, halodisilanes and germanes in the gas, r²SCAN+rVV10 with zero-point terms was off by 0.18 eV on average (8%), and missed our mark on the changes between like reactions (0.28 eV off, or about 100% of their mean size). On those molecules ωB97M-V (7%) and CCSD(T) (5%) met our marks. The highest step of one atom's removal didn't predict the measured activation energies of eight whole etches of Si and SiO₂, and missed our mark. Three of those, all by halogens or their atoms, had a stage for which no path to a stable product was found, and the other five were off by 0.8 eV on average (about 80%). These checks, and any counts of repeated searches, are from calculations in our DFT code, another code. The quickest 26 of 28 steps that were searched afresh in both codes had the same sort of outcome, though in one a search found only a part of the path. Their r²SCAN+rVV10 barriers and other energies differed by a mean 0.018 eV (under 2%), and by at most 0.05 eV but for two reaction energies (0.13 and 0.28 eV), whose searches probably found different products. The other 2 weren't compared. RPBE has no dispersion term, so can put a state that dispersion binds, as it does a large adsorbed molecule, far too high. The methods' agreement is therefore also counted without it. A value “on a cluster” is a hybrid's on the slab, corrected to the named method on a cluster that is cut from it, and so isn't independent of that hybrid's."}, {"for": ["1, (*N)₂SiF₂, bond to *N (a back bond)"], "about": "Plane-wave PAW DFT on slabs in VASP 6.6.1, with no zero-point terms. A learned potential proposed the structures, r²SCAN+rVV10 converged them, and any other method is a single point on those. Where 17 saddles from the same search were set against experiments, mostly for small molecules on silicon and metals, r²SCAN+rVV10's energy from the gas was off by 0.38 eV on average (70% of their mean size), and too low in 16. Against seven measured activation energies of eliminations from silanes, halodisilanes and germanes in the gas, r²SCAN+rVV10 with zero-point terms was off by 0.18 eV on average (8%), and missed our mark on the changes between like reactions (0.28 eV off, or about 100% of their mean size). On those molecules ωB97M-V (7%) and CCSD(T) (5%) met our marks. The highest step of one atom's removal didn't predict the measured activation energies of eight whole etches of Si and SiO₂, and missed our mark. Three of those, all by halogens or their atoms, had a stage for which no path to a stable product was found, and the other five were off by 0.8 eV on average (about 80%). These checks, and any counts of repeated searches, are from calculations in our DFT code, another code. The quickest 26 of 28 steps that were searched afresh in both codes had the same sort of outcome, though in one a search found only a part of the path. Their r²SCAN+rVV10 barriers and other energies differed by a mean 0.018 eV (under 2%), and by at most 0.05 eV but for two reaction energies (0.13 and 0.28 eV), whose searches probably found different products. The other 2 weren't compared. RPBE has no dispersion term, so can put a state that dispersion binds, as it does a large adsorbed molecule, far too high. The methods' agreement is therefore also counted without it."}], "members": [{"member": "0, (*N)₂(*NH)SiF, bond to *NH (a back bond)", "note": "Its own record lists a doubt.", "r²SCAN+rVV10": -0.39, "CCSD(T) on a cluster": -0.28, "HSE06-D3(BJ)": -0.25, "rev-vdW-DF2": -0.3, "RPBE": 0.08, "ωB97M-V on a cluster": -0.26}, {"member": "1, (*N)₂SiF₂, bond to *N (a back bond)", "note": "Its own record lists a doubt.", "r²SCAN+rVV10": -0.34, "HSE06-D3(BJ)": -0.24, "rev-vdW-DF2": -0.28, "RPBE": 0.01}], "agreement": {"margin": 0.03, "all methods but CCSD(T) on a cluster and RPBE and ωB97M-V on a cluster": {"on_each_member's_sign": {"agree": 2, "disagree": 0}, "on_each_pair's_order": {"agree": 0, "disagree": 0, "too_close_to_tell": 1}}, "all methods": {"on_each_member's_sign": {"agree": 0, "disagree": 1, "too_close_to_tell": 1}, "on_each_pair's_order": {"agree": 0, "disagree": 1}}, "HSE06-D3(BJ) against r²SCAN+rVV10": {"on_each_member's_sign": {"agree": 2, "disagree": 0}, "on_each_pair's_order": {"agree": 0, "disagree": 0, "too_close_to_tell": 1}, "mean_difference": 0.12, "mean_absolute_difference_as_percent_of_the_mean_size": 32.9, "mean_absolute_difference_in_changes_between_members_as_percent_of_their_mean_size": 80.0}, "rev-vdW-DF2 against r²SCAN+rVV10": {"on_each_member's_sign": {"agree": 2, "disagree": 0}, "on_each_pair's_order": {"agree": 0, "disagree": 0, "too_close_to_tell": 1}, "mean_difference": 0.075, "mean_absolute_difference_as_percent_of_the_mean_size": 20.5, "mean_absolute_difference_in_changes_between_members_as_percent_of_their_mean_size": 60.0}, "RPBE against r²SCAN+rVV10": {"on_each_member's_sign": {"agree": 0, "disagree": 1, "too_close_to_tell": 1}, "on_each_pair's_order": {"agree": 0, "disagree": 1}, "mean_difference": 0.41, "mean_absolute_difference_as_percent_of_the_mean_size": 112.3, "mean_absolute_difference_in_changes_between_members_as_percent_of_their_mean_size": 240.0}}}, {"quantity": "the reaction energy, in eV", "methods_and_checks": [{"for": ["0, (*N)₂(*NH)SiF, bond to *NH (a back bond)"], "about": "Plane-wave PAW DFT on slabs in VASP 6.6.1, with no zero-point terms. A learned potential proposed the structures, r²SCAN+rVV10 converged them, and any other method is a single point on those. Where 17 saddles from the same search were set against experiments, mostly for small molecules on silicon and metals, r²SCAN+rVV10's energy from the gas was off by 0.38 eV on average (70% of their mean size), and too low in 16. Against seven measured activation energies of eliminations from silanes, halodisilanes and germanes in the gas, r²SCAN+rVV10 with zero-point terms was off by 0.18 eV on average (8%), and missed our mark on the changes between like reactions (0.28 eV off, or about 100% of their mean size). On those molecules ωB97M-V (7%) and CCSD(T) (5%) met our marks. The highest step of one atom's removal didn't predict the measured activation energies of eight whole etches of Si and SiO₂, and missed our mark. Three of those, all by halogens or their atoms, had a stage for which no path to a stable product was found, and the other five were off by 0.8 eV on average (about 80%). These checks, and any counts of repeated searches, are from calculations in our DFT code, another code. The quickest 26 of 28 steps that were searched afresh in both codes had the same sort of outcome, though in one a search found only a part of the path. Their r²SCAN+rVV10 barriers and other energies differed by a mean 0.018 eV (under 2%), and by at most 0.05 eV but for two reaction energies (0.13 and 0.28 eV), whose searches probably found different products. The other 2 weren't compared. RPBE has no dispersion term, so can put a state that dispersion binds, as it does a large adsorbed molecule, far too high. The methods' agreement is therefore also counted without it. A value “on a cluster” is a hybrid's on the slab, corrected to the named method on a cluster that is cut from it, and so isn't independent of that hybrid's."}, {"for": ["1, (*N)₂SiF₂, bond to *N (a back bond)"], "about": "Plane-wave PAW DFT on slabs in VASP 6.6.1, with no zero-point terms. A learned potential proposed the structures, r²SCAN+rVV10 converged them, and any other method is a single point on those. Where 17 saddles from the same search were set against experiments, mostly for small molecules on silicon and metals, r²SCAN+rVV10's energy from the gas was off by 0.38 eV on average (70% of their mean size), and too low in 16. Against seven measured activation energies of eliminations from silanes, halodisilanes and germanes in the gas, r²SCAN+rVV10 with zero-point terms was off by 0.18 eV on average (8%), and missed our mark on the changes between like reactions (0.28 eV off, or about 100% of their mean size). On those molecules ωB97M-V (7%) and CCSD(T) (5%) met our marks. The highest step of one atom's removal didn't predict the measured activation energies of eight whole etches of Si and SiO₂, and missed our mark. Three of those, all by halogens or their atoms, had a stage for which no path to a stable product was found, and the other five were off by 0.8 eV on average (about 80%). These checks, and any counts of repeated searches, are from calculations in our DFT code, another code. The quickest 26 of 28 steps that were searched afresh in both codes had the same sort of outcome, though in one a search found only a part of the path. Their r²SCAN+rVV10 barriers and other energies differed by a mean 0.018 eV (under 2%), and by at most 0.05 eV but for two reaction energies (0.13 and 0.28 eV), whose searches probably found different products. The other 2 weren't compared. RPBE has no dispersion term, so can put a state that dispersion binds, as it does a large adsorbed molecule, far too high. The methods' agreement is therefore also counted without it."}], "members": [{"member": "0, (*N)₂(*NH)SiF, bond to *NH (a back bond)", "note": "Its own record lists a doubt.", "r²SCAN+rVV10": 0.69, "CCSD(T) on a cluster": 0.8, "HSE06-D3(BJ)": 0.76, "rev-vdW-DF2": 0.87, "RPBE": 1.83, "ωB97M-V on a cluster": 0.79}, {"member": "1, (*N)₂SiF₂, bond to *N (a back bond)", "note": "Its own record lists a doubt. It's to the lowest product found, which is at another bond or site than the path. The path's own is +0.09 eV in r²SCAN+rVV10. The lowest product also has Si85–N99 parted, which its energy includes.", "r²SCAN+rVV10": -0.83, "HSE06-D3(BJ)": -0.72, "rev-vdW-DF2": -0.56, "RPBE": -0.08}], "agreement": {"margin": 0.03, "all methods but CCSD(T) on a cluster and RPBE and ωB97M-V on a cluster": {"on_each_member's_sign": {"agree": 2, "disagree": 0}, "on_each_pair's_order": {"agree": 1, "disagree": 0}}, "all methods": {"on_each_member's_sign": {"agree": 2, "disagree": 0}, "on_each_pair's_order": {"agree": 1, "disagree": 0}}, "HSE06-D3(BJ) against r²SCAN+rVV10": {"on_each_member's_sign": {"agree": 2, "disagree": 0}, "on_each_pair's_order": {"agree": 1, "disagree": 0}, "mean_difference": 0.09, "mean_absolute_difference_as_percent_of_the_mean_size": 11.8, "mean_absolute_difference_in_changes_between_members_as_percent_of_their_mean_size": 2.6}, "rev-vdW-DF2 against r²SCAN+rVV10": {"on_each_member's_sign": {"agree": 2, "disagree": 0}, "on_each_pair's_order": {"agree": 1, "disagree": 0}, "mean_difference": 0.225, "mean_absolute_difference_as_percent_of_the_mean_size": 29.6, "mean_absolute_difference_in_changes_between_members_as_percent_of_their_mean_size": 5.9}, "RPBE against r²SCAN+rVV10": {"on_each_member's_sign": {"agree": 2, "disagree": 0}, "on_each_pair's_order": {"agree": 1, "disagree": 0}, "mean_difference": 0.945, "mean_absolute_difference_as_percent_of_the_mean_size": 124.3, "mean_absolute_difference_in_changes_between_members_as_percent_of_their_mean_size": 25.7}}}]}